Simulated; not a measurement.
{"formula": "Ca2Ni4GaAs3", "space_group": "P-4m2", "property": "optical response and colour of a metal", "method": {"name": "r²SCAN", "program": "our DFT code", "known_error": "In our tests on 21 metals, its reflectance near 633 nm missed the measured one by 4 percentage points in the median, but by 19 to 28 in copper, TiN and AuAl₂, and in an earlier test by 38 in VN."}, "notes": ["The spectrum is that of independent particles, without local fields or spin–orbit coupling. The free electrons' damping isn't calculated, but taken as 0.1 eV. The transitions between bands are smeared by 0.1 eV, and their lifetimes, which would smooth peaks and dips, are left out.", "A reflectance is a flat surface's at normal incidence, and the colour is that of its mirror reflection in daylight. They and ε are means over polarisations. The film is free-standing and has that mean ε, and the sunlight is AM1.5G. The sphere is far smaller than the wavelength, and a value for a range is a mean over photon energy. The dip is the lowest clear local minimum from 390 to 750 nm, and its place is only rough.", "The lowest plasmon is taken as the first energy at which ε₁ rises through zero with an ε₂ under 2, or under 5 if that zero is sharp. The strongest peak of energy loss can lie far higher. Over 8 eV ε₁ often grazes zero, so the plasmon can be many eV wide, and another zero could have counted. Its energy hasn't been tested against measurement."], "structure": {"cell": {"a": 4.037, "c": 9.79}, "sites": [["Ca", "2g", 0, 0.5, 0.2461], ["Ni", "1a", 0, 0, 0], ["Ni", "1b", 0.5, 0.5, 0], ["Ni", "2g", 0, 0.5, 0.6296], ["Ga", "1c", 0.5, 0.5, 0.5], ["As", "1d", 0, 0, 0.5], ["As", "2g", 0, 0.5, 0.8692]], "relaxed_in": "r²SCAN", "starting_structure": "a calculated one from the Alexandria database"}, "values": {"unscreened_plasma_energy_of_free_electrons_eV": 4.51, "least_unscreened_plasma_energy_over_polarisations_eV": 4.14, "polarisation_of_plasmon_and_onset": "across c", "lowest_plasmon_eV": 15.93, "interband_onset_eV": null, "reflectance_percent": {"450 nm": 35, "550 nm": 51, "633 nm": 52, "650 nm": 53}, "permittivity_at_633_nm": {"ε1": -3.0, "ε2": 12}, "dip_in_reflectance": {"wavelength_nm": 400, "reflectance_percent": 28}, "interband_ε2": {"0.5 eV": 48, "0.75 eV": 32, "1 eV": 25, "1.25 eV": 18, "1.5 eV": 15, "2 eV": 12, "3 eV": 5.6, "5 eV": 7.9}, "plasmonic_quality_−ε1/ε2_at_633_nm": 0.25, "colour_CIELAB": {"L*": 76, "a*": -2, "b*": 17, "C*": 17}, "sunlight_absorbed_by_an_opaque_piece_percent": 42, "daylight_through_a_10_nm_film_percent": 41, "width_of_hyperbolic_range_eV": 0.0, "absorption_of_a_small_sphere_in_water_um2_per_um3": {"400 to 700 nm": 29, "700 to 1350 nm": 7.2}, "mean_interband_ε2_from_800_to_2500_nm": 26}, "ground_state": {"method": "r²SCAN", "program": "our DFT code", "energy_above_hull_meV_per_atom": 26, "magnetic_order": "none"}, "repeats": [{"of": "a metal's optical spectrum", "report": ["Where the record gives no value, any figure that this repeat has for it isn't a value either.", "Optical spectrum by independent particles, in VASP with r²SCAN, on the structure that r²SCAN relaxed in our DFT code, without local fields or spin–orbit coupling. It takes from our DFT code what the highest bands add to ε₁. The free electrons' damping isn't calculated, but taken as 0.1 eV. VASP smears the transitions by 0.25 eV, against 0.1 in our DFT code, so more of the lowest ones' absorption can show at 0.5 eV.", "The free electrons' plasma energy is 4.42 eV (4.7 across c and 3.9 along c). The plasmon is given for light polarised across c, where the crystal conducts best. That polarisation's ε₁ first rises through zero at 2.79 eV, but with an ε₂ of 7.1 that is too damped to count as a plasmon. The lowest zero that is sharp, or has little loss, is the plasmon at 15.90 eV.", "The transitions between bands give a mean ε₂ of 66 at 0.5 eV, 25 at 1 eV, 11 at 2 eV, 6.1 at 3 eV and 7.9 at 5 eV. Up to 8 eV, it has peaks of 8.5 at 4.5 eV and 8.2 at 7.0 eV. For light polarised across c, their ε₂ is already over 1 at 0.3 eV, the lowest energy that is looked at, so no onset is given. A clear window, in which it stays under 1 just above the plasmon, is looked for only where the plasmon lies under 5 eV.", "At 633 nm (1.96 eV) the mean ε is −4.0 + 12i, so that −ε₁/ε₂ is 0.34, and a flat surface reflects 54%, as a mean over polarisations. By axis it reflects 52% across c and 58% along c, a contrast of 7 points by the unrounded values.", "It reflects 35% at 450 nm, 49% at 550 nm and 55% at 650 nm, with a dip to 29% at 397 nm. In daylight that is a lightness L* of 75, with a* = 0 (red is positive and green negative) and b* = 15 (yellow is positive and blue negative), for a chroma of 15.", "An opaque piece absorbs 42% of sunlight (AM1.5G), and a free film 10 nm thick, with its ε averaged over directions, would pass 41% of daylight.", "A sphere of it in water, far smaller than the wavelength, has a cross-section for absorption, in μm² for each μm³, of 28 from 400 to 700 nm and 7.2 from 700 to 1350 nm, as means over photon energy. Between 0.5 and 5 eV its most prominent peak is at 2.68 eV, where it is 34 and ε is 0.07 + 5.3i for the polarisation that absorbs most. By 5 eV it has risen further, to 52. The sphere's plasmon needs ε₁ near −3.5 and a small ε₂.", "From 800 to 2500 nm the transitions between bands give a mean ε₂ of 29. Within that range their ε₂ is 66 at 0.5 eV, 36 at 0.75 eV, 25 at 1 eV, 19 at 1.25 eV and 15 at 1.5 eV.", "From 4.90 eV to 5.30 eV, ε₁ is negative for one polarisation and positive for another, and that is the widest of several such stretches. But to count as hyperbolic it has to be larger in size than ε₂ in both, and no such range is 0.05 eV wide. Within that stretch it comes nearest at 5.06 eV, where ε is 1.1 + 8.2i across c and −0.13 + 7.1i along c.", "These values are from the mean of the spectra on several k-meshes, whose plasma energies are 4.4, 4.4 and 4.4 eV."]}], "notes_on_the_results": {"notes": ["The free electrons' plasma energy is 4.51 eV (4.7 across c and 4.1 along c). The plasmon is given for light polarised across c, where the crystal conducts best. That polarisation's ε₁ first rises through zero at 2.83 eV, but with an ε₂ of 6.9 that is too damped to count as a plasmon. The lowest zero that is sharp, or has little loss, is the plasmon at 15.93 eV.", "Up to 8 eV, the mean ε₂ of the transitions between bands has local peaks of 9.0 at 4.6 eV and 8.5 at 7.0 eV. For light polarised across c, the ε₂ of the transitions between bands is already over 1 at 0.3 eV, the lowest energy that is looked at, so no onset is given. A clear window, in which it stays under 1 just above the plasmon, is looked for only where the plasmon lies under 5 eV.", "At 633 nm, depending on the polarisation, it reflects 50% across c and 56% along c, a contrast of 5 points by the unrounded values.", "Between 0.5 and 5 eV, a small sphere of it in water absorbs with its most prominent peak at 2.66 eV, where its cross-section for each volume is 36 μm² per μm³ and ε is −0.49 + 5.1i for the polarisation that absorbs most. By 5 eV that cross-section has risen further, to 51. The sphere's plasmon needs ε₁ near −3.5 and a small ε₂.", "From 4.73 eV to 5.46 eV, ε₁ is negative for one polarisation and positive for another, and that is the widest of several such stretches. But to count as hyperbolic it has to be larger in size than ε₂ in both, and no such range is 0.05 eV wide. Within that stretch it comes nearest at 4.84 eV, where ε is 1.5 + 7.7i across c and −0.46 + 8.1i along c."]}, "run_times": {"this_property": ["Our DFT code, r²SCAN single point with independent-particle optics (10 atoms, 384 k-points, 192-point k-mesh for the optics, 157 bands, k·p interpolation between the k-points): 2.3 min on 4 vCPUs (AMD EPYC)."]}}